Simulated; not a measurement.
{"formula": "TlAg2RuBr8", "space_group": "P2/m", "property": "electric field gradients and quadrupole couplings", "method": {"name": "r²SCAN+rVV10", "program": "dft", "known_error": "In our tests on 74 crystals, none a known magnet or with a U, 83 quadrupole couplings lay typically 10% from the measured ones, but small ones can be far off, and in four salts with nearly degenerate d orbitals Fe's Mössbauer splittings were mostly 1.6 to 3 times too large."}, "notes": ["The gradients are for atoms at rest. Vzz is the tensor's principal value of largest size. A coupling is the size of eQVzz/h, for the isotope's tabulated quadrupole moment Q (Stone, IAEA, INDC(NDS)-0833, 2021). A site's number counts its element's sites in the structure's order.", "Spin–orbit coupling is left out, which can move the gradients at and beside Tl. In our tests it moved some heavy elements' by next to nothing, and Bi's in Bi₂Se₃ by over half.", "We haven't compared a gradient at Tl with measurement, so the known error doesn't cover it.", "The gradients are those of the magnetic state, whose order, uneven filling of the orbitals or slight distortion can give a site a gradient or an asymmetry that the structure's symmetry forbids. Where it makes a site's atoms differ, the largest is given. An NQR line leaves out the hyperfine field of that order, which would split it.", "The remaining notes are on the crystal's structure and ground state.", "Without a U, r²SCAN+rVV10 can turn an insulating oxide or halide with moments into a metal.", "The magnetic orders were compared without spin–orbit coupling, which is strong on Ru, and can change which is lowest.", "r²SCAN+rVV10 can give a metal moments that are too large, or that the real one lacks, and can choose the wrong order."], "caution": "Some of these results are doubtful; see the notes after them.", "values": {"sites": {"Tl": {"Vzz_1e21_V_per_m2": 11.4, "asymmetry": 0.19}, "Ag": {"Vzz_1e21_V_per_m2": 3.56, "asymmetry": 0.13}, "Ru": {"Vzz_1e21_V_per_m2": -4.38, "asymmetry": 0.05, "isotope": "101Ru", "quadrupole_coupling_size_MHz": 48.7, "highest_NQR_line_MHz": 14.6}, "Br1": {"Vzz_1e21_V_per_m2": 16.0, "asymmetry": 0.35, "Vzz_axis": "towards a neighbouring Tl", "isotope": "79Br", "quadrupole_coupling_size_MHz": 120, "highest_NQR_line_MHz": 61.1}, "Br2": {"Vzz_1e21_V_per_m2": 20.5, "asymmetry": 0.15, "Vzz_axis": "towards a neighbouring Ru", "isotope": "79Br", "quadrupole_coupling_size_MHz": 153, "highest_NQR_line_MHz": 76.7}, "Br3": {"Vzz_1e21_V_per_m2": -27.7, "asymmetry": 0.57, "Vzz_axis": "at 87° to its shortest bond (to Ru)", "isotope": "79Br", "quadrupole_coupling_size_MHz": 207, "highest_NQR_line_MHz": 109}}}, "structure": {"cell": {"a": 6.414, "b": 7.93, "c": 6.994, "beta": 111.63}, "sites": [["Tl", "1a", 0, 0, 0], ["Ag", "2k", 0, 0.2492, 0.5], ["Ru", "1b", 0, 0.5, 0], ["Br", "2m", 0.2577, 0, 0.7482], ["Br", "2n", 0.2221, 0.5, 0.7757], ["Br", "4o", 0.2533, 0.2774, 0.2202]], "relaxed_in": "r²SCAN+rVV10", "starting_structure": "a calculated one from the Alexandria database"}, "ground_state": {"method": "r²SCAN+rVV10", "program": "dft", "energy_above_hull_meV_per_atom": 1, "magnetic_order": "antiferromagnetic"}, "notes_on_the_results": {"notes": ["By Löwdin's projections, Br1's p orbital along the axis of Vzz holds 1.68 electrons, and the two across it 1.85 each on average; Br2's p orbital along the axis of Vzz holds 1.64 electrons, and the two across it 1.83 each on average; Br3's p orbital along the axis of Vzz holds 1.91 electrons, and the two across it 1.67 each on average. These counts move charge from anions to cations, so they compare only between sites with like neighbours, and to about 0.03 electron. In our tests such counts followed large changes of a gradient, but not always those of about 10%.", "At Tl, Ag and Ru, a coarser mesh of k-points may change the gradient by up to a quarter, or by 0.04 × 10²¹ V/m² where it is small."]}, "run_times": {"this_property": ["r²SCAN+rVV10 single point with electric field gradients, 2 runs (24 atoms, spin-polarised): 2.5 min (144 k-points) and 6.8 min (288 k-points) on 16 vCPUs (Intel Xeon).", "r²SCAN+rVV10 single point (24 atoms, 168 k-points, spin-polarised): 3.6 min on 16 vCPUs (Intel Xeon).", "Together these used 3.5 vCPU-hours."]}}